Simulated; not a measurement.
{"formula": "EuBe3O4", "space_group": "P-62c", "property": "magnetic ground state among collinear orders", "method": {"name": "r²SCAN", "program": "dft", "known_error": "On compounds whose moments are Eu's in our tests, it told rightly whether a magnet has a net moment or is an antiferromagnet in 40 of 65, gave a net moment to 25 of the 51 antiferromagnets, and gave moments to all 6 that have no magnetic order. Its competing phases and elements may have used any of our builds. Put on one zero, their energies agreed within 0.13 meV per atom in nine of ten, but about one magnetic run in fifty ended in another state."}, "notes": ["The moments are spins alone, and a site's is that within a sphere whose radius is about 0.4 of its atom's shortest bond.", "r²SCAN can make the volume of a compound of divalent Eu 5% too small.", "r²SCAN puts europium's filled 4f states too high, so the real gap may be much wider than r²SCAN's."], "caution": "Some of these results are doubtful; see the notes after them.", "values": {"magnetic_order": "ferromagnetic", "kind_of_order_is_decided_in_this_method": false, "net_moment_μB_per_formula_unit": 7.0, "magnetisation_T": 1.01, "site_moments_μB": {"Eu": 6.77}, "list_of_orders": [{"order": "parallel spins", "energy_meV_per_magnetic_atom": 0}, {"order": "spins opposed in none of the Eu–Eu pairs at 4.57 Å, half at 5.18 Å and half at 6.91 Å", "energy_meV_per_magnetic_atom": 0.8}, {"order": "spins opposed in none of the Eu–Eu pairs at 4.57 Å, all at 5.18 Å and all at 6.91 Å", "energy_meV_per_magnetic_atom": 1.5}, {"order": "spins opposed in 2/3 of the Eu–Eu pairs at 4.57 Å, 1/3 at 5.18 Å and 2/3 at 6.91 Å", "energy_meV_per_magnetic_atom": 3.2}]}, "structure": {"cell": {"a": 4.574, "c": 8.908}, "sites": [["Eu", "2c", "1/3", "2/3", 0.25], ["Be", "2a", 0, 0, 0], ["Be", "4f", "1/3", "2/3", 0.571], ["O", "2d", "2/3", "1/3", 0.25], ["O", "6g", 0.3355, 0, 0]], "relaxed_in": "r²SCAN", "starting_structure": "a calculated one, made by putting other elements into a structure from the Materials Project or the Crystallography Open Database and relaxing it with the learned potential PET-OMat"}, "ground_state": {"method": "r²SCAN", "program": "dft", "energy_above_hull_meV_per_atom": 25}, "notes_on_the_results": {"notes": ["By their coarse meshes of k-points, the list's energies can be several meV off.", "The magnetic order is undecided, since the lowest states are too close to rank with confidence. One of them has opposed spins and no net moment, and the values are for another. The pairs that O bridges at over 140° are Eu–O–Eu at 5.18 Å (148°).", "This is the lowest state found from seven collinear starts. The list's distances and energies, per Eu, are from rougher runs with fewer k-points, on the structure relaxed from parallel spins. With the full k-points, and relaxed only where that promised a gain, the best other state lies 0.8 meV per Eu higher. The gap depends on the order: in r²SCAN and on the same k-points, another state, with opposed spins and no net moment, has a gap that is 0.07 eV wider. The list leaves out further states, from +3.2 up."]}}